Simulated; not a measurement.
{"formula": "ZrTi7N8", "space_group": "Fm-3m", "property": "surface energy and work function", "of": {"face": "(1 1 1)", "terminations": ["half a plane of Ti, with 4 N at 1.21 Å beneath it as cut", "half a plane of Ti, with 4 N at 1.21 Å beneath it as cut"]}, "method": {"name": "r²SCAN on a slab", "program": "dft", "known_error": "In our r²SCAN tests, work functions were 0.2 eV too low on average and up to 0.7 (37 faces of 16 crystals), and five elements' mean surface energies within 21% of measurement; compounds' are untested."}, "notes": ["The surface stress is rough: in our test on one face of a metal, it went from 0.8 to 1.9 N/m with the mesh and the thickness.", "The cut leaves half of one plane on each side, and a face that ends in a whole plane can have very different values.", "The slab's two sides end in the same planes, but their atoms may lie differently, so its energy and stress are their means, and any pair of numbers has one for each.", "The slab is bare and stoichiometric. A learned potential (PET-OMat) chose its cut and starting positions, from which r²SCAN relaxed it, with its middle held. A reconstruction may have been missed, and no other thickness was tried."], "values": {"mean_surface_energy_J_per_m2": 3.21, "work_function_eV": [3.67, 3.73], "mean_tensile_surface_stress_averaged_over_directions_N_per_m": -0.8, "outer_atoms_move_out_from_slab_middle_A": [{"Ti": -0.3}, {"Ti": -0.29}]}, "structure": {"cell": {"a": 8.569}, "sites": [["Zr", "4a", 0, 0, 0], ["Ti", "4b", 0.5, 0.5, 0.5], ["Ti", "24d", 0, 0.25, 0.25], ["N", "8c", 0.25, 0.25, 0.25], ["N", "24e", 0.2561, 0, 0]], "relaxed_in": "r²SCAN", "starting_structure": "an ordered model of a disordered alloy, made by putting other elements into a structure from the Materials Project or the Crystallography Open Database and relaxing it with the learned potential PET-OMat", "slab": {"atoms": 48, "thickness_A": 14.8, "surface_cell": {"a": 6.06, "b": 6.06, "gamma": 120.0}}}, "ground_state": {"method": "r²SCAN", "program": "dft", "energy_above_hull_meV_per_atom": 33, "magnetic_order": "none"}, "notes_on_the_results": {"notes": ["The cut breaks 53.5 Ti–Ti (3.03 Å), 37.7 Ti–N (2.09 to 2.14 Å) and 9.4 Zr–Ti (3.03 Å) bonds per nm², for the two new faces together."]}, "run_times": {"this_property": ["The learned potential PET-OMat, first guess at the structure, which DFT may not use (16 atoms): 7 s on 4 vCPUs (Intel Xeon).", "The learned potential PET-OMat, screening and relaxations of candidate slabs, 4 runs: from 39 s (at most 112 atoms, 1 face) to 1.8 min (at most 112 atoms, 7 faces) on 16 vCPUs, summing to 4.5 min.", "r²SCAN relaxation in a fixed cell, 4 runs (cell with vacuum): from 30 s (48 atoms, 36 k-points, 5 steps) to 86 s (64 atoms, 30 k-points, 6 steps) on 16 vCPUs (AMD EPYC), summing to 4.1 min.", "r²SCAN single point, 4 runs (cell with vacuum): from 26 s to 1.9 min (both of those: 48 atoms, 81 k-points) on 16 vCPUs (AMD EPYC), summing to 4.4 min.", "r²SCAN single point, 3 runs (16 atoms): from 80 s (1,134 k-points) to 3.0 min (1,386 k-points) on 4 vCPUs (AMD EPYC), summing to 5.8 min.", "Together these used 3.9 vCPU-hours.", "These runs were for 4 cuts of its faces together."]}}